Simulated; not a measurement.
{"formula": "ScAl3", "space_group": "I4/mmm", "property": "optical response and colour of a metal", "method": {"name": "r²SCAN", "program": "dft", "known_error": "In our tests on 21 metals, its reflectance near 633 nm missed the measured one by 4 percentage points in the median, but by 19 to 28 in copper, TiN and AuAl₂, and in an earlier test by 38 in VN."}, "notes": ["The spectrum is that of independent particles, without local fields or spin–orbit coupling. The free electrons' damping isn't calculated, but taken as 0.1 eV. The transitions between bands are smeared by 0.1 eV, and their lifetimes, which would smooth peaks and dips, are left out.", "A reflectance is a flat surface's at normal incidence, and the colour is that of its mirror reflection in daylight. They and ε are means over polarisations. The film is free-standing and has that mean ε, and the sunlight is AM1.5G. The sphere is far smaller than the wavelength, and a value for a range is a mean over photon energy. The dip is the lowest clear local minimum from 390 to 750 nm, and its place is only rough.", "The lowest plasmon is taken as the first energy at which ε₁ rises through zero with an ε₂ under 2, or under 5 if that zero is sharp. The strongest peak of energy loss can lie far higher. Over 8 eV ε₁ often grazes zero, so the plasmon can be many eV wide, and another zero could have counted. Its energy hasn't been tested against measurement."], "values": {"unscreened_plasma_energy_of_free_electrons_eV": 4.96, "least_unscreened_plasma_energy_over_polarisations_eV": 4.72, "polarisation_of_plasmon_and_onset": "none, as they are those of the mean ε", "lowest_plasmon_eV": 15.51, "interband_onset_eV": null, "reflectance_percent": {"450 nm": 56, "550 nm": 62, "633 nm": 60, "650 nm": 59}, "permittivity_at_633_nm": {"ε1": 2.1, "ε2": 32}, "dip_in_reflectance": {"wavelength_nm": 420, "reflectance_percent": 53}, "interband_ε2": {"0.5 eV": 62, "0.75 eV": 40, "1 eV": 29, "1.25 eV": 24, "1.5 eV": 23, "2 eV": 31, "3 eV": 18, "5 eV": 10}, "colour_CIELAB": {"L*": 82, "a*": -2, "b*": 4, "C*": 5}, "sunlight_absorbed_by_an_opaque_piece_percent": 39, "daylight_through_a_10_nm_film_percent": 15, "width_of_hyperbolic_range_eV": 0.0, "absorption_of_a_small_sphere_in_water_um2_per_um3": {"400 to 700 nm": 12, "700 to 1350 nm": 5.0}, "mean_interband_ε2_from_800_to_2500_nm": 33}, "structure": {"cell": {"a": 4.024, "c": 17.122}, "sites": [["Sc", "4e", 0, 0, 0.1191], ["Al", "4c", 0, 0.5, 0], ["Al", "4d", 0, 0.5, 0.25], ["Al", "4e", 0, 0, 0.3743]], "relaxed_in": "r²SCAN", "starting_structure": "a calculated one from the Alexandria database"}, "ground_state": {"method": "r²SCAN", "program": "dft", "energy_above_hull_meV_per_atom": 53, "magnetic_order": "none"}, "notes_on_the_results": {"notes": ["The free electrons' plasma energy is 4.96 eV (5.1 across c and 4.7 along c). The mean ε₁ first rises through zero at 1.34 eV, but with an ε₂ of 24 that is too damped to count as a plasmon. The lowest zero that is sharp, or has little loss, is the plasmon at 15.51 eV.", "Up to 8 eV, the mean ε₂ of the transitions between bands has a local peak of 31 at 2.0 eV. It is already over 1 at 0.3 eV, the lowest energy that is looked at, so no onset is given. A clear window, in which it stays under 1 just above the plasmon, is looked for only where the plasmon lies under 5 eV.", "At 633 nm, by axis, ε is 3.4 + 31i across c and −0.53 + 32i along c.", "The absorption of a small sphere of it in water has no strong, clear peak between 0.5 and 5 eV, but rises to 44 μm² per μm³ by 5 eV. The sphere's plasmon needs ε₁ near −3.5 and a small ε₂.", "From 1.27 eV to 1.49 eV, ε₁ is negative for one polarisation and positive for another, and that is the widest of several such stretches. But to count as hyperbolic it has to be larger in size than ε₂ in both, and no such range is 0.05 eV wide. Within that stretch it comes nearest at 1.36 eV, where ε is 3.8 + 21i across c and −5.4 + 29i along c.", "The remaining notes are on the crystal's structure and ground state.", "The crystal lies 53 meV per atom above another structure of this formula, one from the Materials Project in space group Pm-3m."]}, "run_times": {"this_property": ["r²SCAN single point with independent-particle optics (8 atoms, 512 k-points, 52 empty bands): 5.5 min on 4 vCPUs (Intel Xeon)."]}}